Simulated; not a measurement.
{"material": "amorphous SiO₂/largely crystalline HfO₂ with an oxide layer of 50% Ge and 50% Sr, at 3.6×10¹⁴ cations/cm²", "family": "thinner and thicker dipole layers between amorphous silica and largely crystalline hafnia", "design": {"dopant": "Sr", "codopant": "Ge", "share": 50, "cations": 4}, "added_cations_1e14_per_cm2": {"Ge": 1.81, "Sr": 1.81}, "method": "Learned potentials made this structure. NEP89 quenched the two films, and PET-MAD relaxed them, and then, with every mass set to 25 u, melted the middle of the stack at 5000 K, held it at 3200 K for 4.5 ps, cooled it to 1400 K in 9 ps and then to 100 K, and relaxed it. r²SCAN at 500 eV (PAW, Γ point, dipole correction) then relaxed it for up to 12 steps, towards 0.12 eV/Å. Atoms tagged 0 stayed where the potentials put them, and those tagged 2 moved as one body. The undoped stacks' and crystalline oxides' values were calculated beforehand in the DFT code, with the same PAW files. A threshold shift is the vacuum step of a blank, which is the same stack with a layer of HfO₂, less this stack's. The blank's layer has as many cations as this one. What HSE06 adds to the blank is taken from a blank with eight. No cell was tested for whether bonds still join the silica to the hafnia.", "check_against_measurements": "At this dose the method failed its check. With La, Al and Y, mean shifts from the blank were 0.165 V off, where predicting no shift gives 0.166, though the three came out in the measured order. From the stack with no layer, which wasn't the check's zero, they were 0.05 V off. The measured values were interpolated or scaled from other doses, and the other elements and quantities are unchecked at this one. No measured shift was compared for Ge. Measured with Sr alone, in other stacks: the most negative of five caps of unknown dose (Kirsch et al., Applied Physics Letters, 2008), whose shifts were 0.25 to 0.6 V in size (Sivasubramani et al., VLSI Symposium 2007).", "limits": "There is no silicon channel, gate metal or fixed charge, and the layer was put at the interface by hand. The potentials have no explicit long-range electrostatics. PET-MAD's energies favour large dipoles more than r²SCAN's do, so it probably exaggerates differences between layers. The slab's free faces can set its gap. The melt's height is fixed by an assumed volume for each oxide, which the added thickness mostly repeats.", "note": "This is one small glass. Its step scatters from glass to glass by 0.6 to 1.2 V, depending on the layer, so only the mean of many is a prediction. A state's shares are as the DFT code divides it among the atoms, and another division would give other shares.", "zero_of_the_shifts": "The blank only adds HfO₂ to HfO₂, which should shift nothing, yet its vacuum step lies 0.21 ± 0.05 V from that of the stack with no layer, for an unknown cause. So the zero of these shifts is unsure by about that much, and those from the blank were mostly more negative than the measured ones.", "threshold_shift_of_all_cells_V": {"mean": -0.44, "standard_error": 0.072, "cells": 128, "mean_from_the_stack_with_no_layer": -0.226}, "r2SCAN": {"vacuum_step_hafnia_less_silica_eV": -0.405, "slab_gap_eV": 3.792, "highest_filled_state_shares": {"Si": 0.0, "O": 0.96, "Hf": 0.04, "Sr": 0.0, "Ge": 0.0}, "lowest_empty_state_shares": {"Si": 0.0, "O": 0.48, "Hf": 0.49, "Sr": 0.0, "Ge": 0.02}, "threshold_shift_V": -0.607, "largest_force_left_eV_per_angstrom": 0.118, "dopants": {"Ge": {"effective_coordination_number": 3.95, "oxygen_bond_angstrom": 1.759, "share_of_its_oxygens_on_Si": 0.38, "share_of_its_oxygens_on_Hf": 0.62}, "Sr": {"effective_coordination_number": 5.48, "oxygen_bond_angstrom": 2.594, "share_of_its_oxygens_on_Si": 0.8, "share_of_its_oxygens_on_Hf": 0.4}}, "Si_O_Si_bridges": 41, "oxygens_on_one_Si": 14, "O_O_bonds": 0}, "structure_from_the_learned_potentials": {"cell_angstrom": [10.5, 10.5, 28.0], "elements": "Si O Si Si Si O O O O Si O O Si O O O O O Si O O Si O O Si Si O Si O Si O O O O Si O O Si O Si O O O Si Si O Si Si Si O Si O O O Si O O O O O O O O Si O O O O O Si O O Hf O Hf O O O O O O Hf O O O Hf Hf O Hf O O Hf Hf Hf O O Hf O Hf O O Hf Hf Hf O Hf O O O Hf O O Hf Hf Hf O O O O O O Hf O O Hf O O O O O O O O O O Hf O O Hf Hf O O O O O O Sr Ge O O Ge O Sr O", "tags": "0000100111000100000111001101100111011011100001101100001110011011110010002212121222122121222221112111211221222211221221211221112222211111121111111111111111", "positions_angstrom": [[8.664, 9.329, 6.328], [10.185, 8.838, 6.267], [7.684, 6.596, 6.181], [7.259, 2.282, 8.607], [7.566, 7.247, 11.607], [2.057, 10.131, 6.249], [5.978, 1.662, 7.813], [2.287, 5.524, 10.952], [6.196, 8.085, 11.861], [2.801, 2.365, 9.178], [9.453, 3.037, 5.334], [3.985, 9.291, 7.724], [4.941, 5.082, 6.354], [9.726, 9.859, 9.874], [10.035, 4.465, 7.583], [1.264, 8.725, 8.313], [8.048, 9.364, 7.848], [1.68, 3.224, 8.38], [7.469, 8.053, 8.647], [2.682, 0.641, 12.984], [3.562, 7.308, 9.508], [3.307, 7.402, 13.642], [6.226, 5.941, 5.838], [8.746, 0.332, 5.718], [5.216, 4.371, 9.286], [3.668, 6.332, 10.789], [8.416, 2.32, 7.492], [8.446, 0.131, 10.523], [4.192, 3.145, 9.336], [5.539, 1.998, 6.267], [4.389, 0.881, 5.997], [9.611, 4.595, 16.176], [0.562, 7.562, 10.594], [8.126, 1.639, 9.879], [3.386, 0.126, 7.038], [2.324, 2.002, 10.656], [0.137, 4.991, 9.886], [2.026, 5.938, 6.202], [6.981, 9.976, 10.315], [5.76, 9.588, 11.385], [6.748, 3.702, 9.286], [6.88, 1.986, 5.344], [7.811, 8.13, 5.58], [4.512, 8.522, 9.025], [0.859, 4.606, 8.497], [8.579, 0.275, 12.128], [1.738, 0.873, 11.648], [1.22, 8.806, 6.691], [0.725, 6.002, 11.083], [4.93, 5.323, 10.556], [9.922, 4.499, 5.954], [8.8, 5.603, 5.559], [1.813, 5.718, 7.802], [5.887, 7.891, 8.507], [9.232, 3.028, 15.91], [0.461, 1.475, 12.427], [5.459, 0.038, 12.615], [4.932, 5.23, 7.958], [3.539, 5.602, 5.736], [1.6, 10.0, 10.751], [1.712, 7.346, 13.856], [0.9, 5.006, 5.438], [4.56, 9.518, 10.299], [0.671, 9.014, 9.848], [8.054, 7.619, 10.097], [7.561, 5.696, 11.958], [4.967, 3.49, 6.043], [1.839, 7.519, 5.948], [10.412, 5.462, 12.324], [8.409, 1.913, 5.92], [7.998, 6.759, 7.795], [3.024, 1.074, 8.282], [6.261, 5.268, 21.14], [7.372, 3.518, 20.85], [2.191, 7.138, 18.37], [10.094, 0.016, 20.652], [8.721, 2.305, 17.28], [7.703, 1.769, 22.664], [2.648, 0.787, 15.556], [4.894, 1.766, 22.616], [10.093, 3.511, 20.648], [3.596, 0.015, 22.239], [9.413, 7.629, 15.446], [2.124, 0.015, 20.847], [7.374, 0.02, 20.85], [1.852, 10.5, 17.624], [1.009, 1.765, 21.129], [6.073, 5.161, 19.05], [1.011, 8.765, 21.132], [2.452, 8.766, 22.661], [2.452, 1.768, 22.655], [8.848, 3.516, 22.237], [1.011, 5.264, 21.13], [4.312, 0.447, 14.281], [0.448, 10.101, 16.136], [8.494, 10.002, 17.797], [6.262, 8.77, 21.138], [6.469, 4.388, 16.441], [4.436, 8.052, 16.024], [7.888, 9.792, 14.733], [4.845, 0.018, 20.656], [9.781, 5.745, 17.879], [6.211, 7.017, 18.404], [8.848, 0.018, 22.239], [7.705, 5.267, 22.666], [0.832, 8.222, 15.411], [10.146, 1.766, 22.608], [4.895, 5.267, 22.614], [2.123, 7.015, 20.848], [6.258, 1.769, 21.139], [1.041, 5.546, 18.976], [0.095, 9.576, 13.736], [3.597, 7.015, 22.24], [3.594, 3.515, 22.239], [8.062, 8.678, 16.405], [10.091, 7.014, 20.648], [4.895, 8.765, 22.611], [2.56, 8.622, 16.672], [2.452, 5.265, 22.66], [6.0, 1.975, 16.95], [8.63, 4.445, 18.682], [8.851, 7.016, 22.24], [7.705, 8.772, 22.665], [7.972, 2.97, 14.8], [9.094, 0.961, 18.821], [3.602, 0.633, 18.257], [4.844, 7.016, 20.655], [10.146, 5.264, 22.605], [4.844, 3.516, 20.656], [2.124, 3.517, 20.843], [10.147, 8.761, 22.608], [6.369, 7.564, 16.406], [1.411, 8.869, 18.949], [6.913, 1.624, 19.111], [5.171, 2.278, 14.358], [5.462, 0.322, 18.07], [5.186, 10.02, 16.158], [7.373, 7.019, 20.855], [0.974, 0.844, 14.414], [6.968, 3.544, 18.267], [0.876, 6.8, 16.871], [8.288, 7.131, 17.931], [0.566, 1.223, 18.602], [6.083, 8.958, 18.894], [10.472, 2.317, 15.199], [4.056, 6.532, 14.781], [8.877, 3.813, 11.222], [8.886, 9.534, 13.343], [3.82, 8.893, 14.167], [4.185, 6.987, 17.815], [6.287, 2.925, 15.483], [8.647, 7.923, 12.67], [8.853, 5.736, 14.088], [3.8, 7.159, 12.149]]}, "structure_after_r2SCAN": {"cell_angstrom": [10.5, 10.5, 28.0], "elements": "Si O Si Si Si O O O O Si O O Si O O O O O Si O O Si O O Si Si O Si O Si O O O O Si O O Si O Si O O O Si Si O Si Si Si O Si O O O Si O O O O O O O O Si O O O O O Si O O Hf O Hf O O O O O O Hf O O O Hf Hf O Hf O O Hf Hf Hf O O Hf O Hf O O Hf Hf Hf O Hf O O O Hf O O Hf Hf Hf O O O O O O Hf O O Hf O O O O O O O O O O Hf O O Hf Hf O O O O O O Sr Ge O O Ge O Sr O", "tags": "0000100111000100000111001101100111011011100001101100001110011011110010002212121222122121222221112111211221222211221221211221112222211111121111111111111111", "positions_angstrom": [[8.664, 9.329, 6.328], [10.185, 8.838, 6.267], [7.684, 6.596, 6.181], [7.259, 2.282, 8.607], [7.685, 7.341, 11.629], [2.057, 10.131, 6.249], [5.978, 1.662, 7.813], [2.332, 5.618, 11.1], [6.379, 8.268, 11.943], [2.825, 2.385, 9.146], [9.453, 3.037, 5.334], [3.985, 9.291, 7.724], [4.941, 5.082, 6.354], [9.793, 9.896, 9.81], [10.035, 4.465, 7.583], [1.264, 8.725, 8.313], [8.048, 9.364, 7.848], [1.68, 3.224, 8.38], [7.469, 8.053, 8.647], [2.85, 0.736, 12.902], [3.558, 7.317, 9.513], [3.691, 7.579, 13.579], [6.226, 5.941, 5.838], [8.746, 0.332, 5.718], [5.238, 4.368, 9.273], [3.725, 6.352, 10.803], [8.416, 2.32, 7.492], [8.521, 0.176, 10.451], [4.213, 3.149, 9.293], [5.539, 1.998, 6.267], [4.389, 0.881, 5.997], [10.0, 4.867, 16.036], [0.581, 7.58, 10.59], [8.176, 1.69, 9.866], [3.386, 0.126, 7.038], [2.372, 2.041, 10.624], [0.227, 4.965, 9.941], [2.026, 5.938, 6.202], [7.066, 10.012, 10.205], [5.881, 9.688, 11.322], [6.748, 3.703, 9.256], [6.88, 1.986, 5.344], [7.811, 8.13, 5.58], [4.512, 8.522, 9.025], [0.859, 4.606, 8.497], [8.698, 0.342, 12.047], [1.835, 0.899, 11.609], [1.22, 8.806, 6.691], [0.749, 6.033, 11.134], [4.95, 5.312, 10.541], [9.922, 4.499, 5.954], [8.8, 5.603, 5.559], [1.813, 5.718, 7.802], [5.887, 7.891, 8.507], [9.645, 3.302, 15.748], [0.579, 1.557, 12.387], [5.627, 0.281, 12.438], [4.932, 5.23, 7.958], [3.539, 5.602, 5.736], [1.654, 10.013, 10.744], [2.102, 7.53, 13.78], [0.9, 5.006, 5.438], [4.635, 9.515, 10.298], [0.711, 9.025, 9.847], [8.091, 7.648, 10.085], [7.63, 5.802, 12.018], [4.967, 3.49, 6.043], [1.839, 7.519, 5.948], [10.427, 5.552, 12.398], [8.409, 1.913, 5.92], [7.998, 6.759, 7.795], [3.024, 1.074, 8.282], [6.757, 5.637, 21.002], [7.869, 3.887, 20.711], [2.596, 7.456, 18.234], [10.59, 0.384, 20.514], [9.077, 2.559, 17.078], [8.2, 2.138, 22.525], [2.96, 1.033, 15.44], [5.391, 2.134, 22.477], [10.589, 3.88, 20.509], [4.093, 0.384, 22.1], [9.752, 7.829, 15.377], [2.621, 0.383, 20.708], [7.871, 0.389, 20.712], [2.252, 10.785, 17.457], [1.506, 2.134, 20.99], [6.577, 5.493, 18.888], [1.507, 9.134, 20.993], [2.949, 9.135, 22.523], [2.948, 2.137, 22.516], [9.345, 3.884, 22.098], [1.507, 5.633, 20.991], [4.592, 0.667, 14.161], [0.78, 10.286, 16.012], [9.019, 10.296, 17.757], [6.758, 9.138, 21.0], [6.947, 4.656, 16.169], [4.845, 8.34, 15.922], [8.227, 9.998, 14.699], [5.341, 0.387, 20.517], [10.21, 5.998, 17.774], [6.606, 7.369, 18.338], [9.344, 0.386, 22.1], [8.202, 5.635, 22.527], [1.17, 8.4, 15.277], [10.643, 2.135, 22.47], [5.392, 5.636, 22.476], [2.619, 7.384, 20.709], [6.755, 2.137, 21.0], [1.481, 5.852, 18.862], [0.351, 9.7, 13.623], [4.094, 7.383, 22.101], [4.091, 3.884, 22.1], [8.515, 8.952, 16.396], [10.588, 7.383, 20.51], [5.391, 9.134, 22.473], [2.932, 8.867, 16.521], [2.948, 5.634, 22.522], [6.363, 2.289, 16.788], [9.094, 4.636, 18.518], [9.347, 7.385, 22.101], [8.201, 9.141, 22.527], [8.406, 3.215, 14.578], [9.528, 1.31, 18.716], [3.981, 0.94, 18.124], [5.34, 7.385, 20.516], [10.643, 5.632, 22.466], [5.34, 3.884, 20.518], [2.62, 3.886, 20.705], [10.643, 9.13, 22.469], [6.786, 7.876, 16.324], [1.847, 9.196, 18.814], [7.308, 1.972, 18.95], [5.577, 2.468, 14.176], [5.843, 0.657, 17.95], [5.499, 10.332, 16.016], [7.869, 7.388, 20.717], [1.235, 1.009, 14.342], [7.384, 3.858, 18.059], [1.266, 7.047, 16.768], [8.703, 7.371, 17.86], [0.981, 1.549, 18.39], [6.569, 9.344, 18.739], [10.9, 2.59, 15.084], [4.48, 6.772, 14.736], [9.042, 3.697, 11.609], [9.136, 9.646, 13.266], [4.208, 9.096, 14.029], [4.601, 7.34, 17.744], [6.698, 3.141, 15.282], [8.82, 8.032, 12.635], [8.705, 5.981, 14.224], [4.092, 7.212, 12.09]]}, "run_times": ["melt and quench of 2 cells with the learned potential PET-MAD, 64 runs (154 atoms): 1,842 to 5,367 s each on 4 vCPUs (AMD EPYC, Intel Xeon).", "r²SCAN relaxation, 128 runs (154 atoms): 109 to 813 s each on 16 vCPUs (AMD EPYC, Intel Xeon).", "HSE06 single point, 4 runs (154 atoms): 447 to 645 s each on 16 vCPUs (AMD EPYC)."]}